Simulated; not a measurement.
{"formula": "Y2ZnTe", "space_group": "R-3m", "property": "plasma frequency and Fermi velocity", "method": {"name": "r²SCAN+rVV10", "program": "The DFT code and BoltzTraP2 26.3.1", "known_error": "In our tests on 28 metals, its plasma frequencies missed the measured ones by 13% in the median and were mostly too high, most of all in the magnets Fe and FeSn, at 1.7 and 2.6 times the measured."}, "notes": ["BoltzTraP2 interpolated the bands from 1513 irreducible k-points. The sums over the Fermi surface are at 300 K, without spin–orbit coupling. The plasma frequency is Drude's, unscreened. All electrons are taken to have one mean free path λ, which isn't calculated. Correlations that make electrons heavier are left out."], "structure": {"cell": {"a": 4.074, "c": 22.58}, "sites": [["Y", "6c", 0, 0, 0.2543], ["Zn", "3a", 0, 0, 0], ["Te", "3b", 0, 0, 0.5]], "relaxed_in": "r²SCAN+rVV10", "starting_structure": "a calculated one from the Alexandria database"}, "values": {"plasma_frequency_eV": 3.37, "rms_fermi_velocity_1e5_m_per_s": 4.2, "resistivity_times_mean_free_path_1e-16_ohm_m2": 20.5, "lowest_plasma_frequency_eV": 2.74, "highest_plasma_frequency_eV": 3.65, "resistivity_times_mean_free_path_along_best_axis_1e-16_ohm_m2": 17.7, "resistivity_times_mean_free_path_along_worst_axis_1e-16_ohm_m2": 30.1}, "ground_state": {"method": "r²SCAN+rVV10", "program": "dft", "energy_above_hull_meV_per_atom": 89, "magnetic_order": "none"}, "notes_on_the_results": {"notes": ["The plasma frequency is 3.65 eV in the ab plane and 2.74 along c, with a root mean square of 3.37. On their own k-mesh, these sums have 0.67 states per eV and atom at the Fermi level.", "The resistivity times λ is 17.7 × 10⁻¹⁶ Ω m² in the ab plane and 30.1 along c, with a harmonic mean of 20.5.", "The remaining notes are on the crystal's structure and ground state.", "Another structure of this formula, one from Alexandria in space group Cmcm, lies 67 meV per atom below the crystal."]}, "run_times": {"this_property": ["r²SCAN+rVV10 single point with band energies, 2 runs (4 atoms, 400 k-points): 7 s (bands at 80 k-points) and 10 s (bands at 213 k-points) on 4 vCPUs (Intel Xeon).", "r²SCAN+rVV10 single point with band energies, 5 runs (4 atoms, 400 k-points): from 6 s (bands at 564 k-points) to 11 s (bands at 1,513 k-points) on 16 vCPUs (Intel Xeon), summing to 42 s.", "BoltzTraP2, band interpolation and Boltzmann transport, 4 runs (4 atoms, 3 bands): from 3 s (80 irreducible k-points) to 16 s (1,513 irreducible k-points) on 4 vCPUs (AMD EPYC), summing to 28 s.", "Together these used 14 vCPU-minutes."]}}